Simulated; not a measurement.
{"step": "CH3CH2OH* → CH3CHOH* + H*", "covered_by": "dmpd*, 2 in the cell, or 1.3 a nm²", "abbreviations": {"dmpd": "2,4-dimethylpentadienyl, C7H11"}, "face": "Ru(0001)", "about": "Part of a network of reactions for the thermal atomic layer deposition of Ru on itself. The slab was cut from the crystal at rev-vdW-DF2's lattice (a = 2.711, c = 4.276 Å), and is 6.4 Å thick, with its lowest 50% of atoms held. In rev-vdW-DF2's tests of this slab with Cl, CO and an adatom, a finer k-mesh than the energies' moved an energy of adsorption by up to 0.01 eV (0.5%), a wider cell (where the site was the same) by 0.01 eV (0.6%), and more held layers by 0.07 eV (3.3%), where the percentages are of those energies' mean size.", "method": "Plane-wave PAW DFT in our DFT code. rev-vdW-DF2 made the structures and vibrations, from starts that learned potentials proposed, and r²SCAN+rVV10, optB88-vdW and RPBE are single points on those structures. optB88-vdW is close kin to rev-vdW-DF2, so their agreement shows little. RPBE has no dispersion, so it binds large fragments too weakly, to the slab and to each other. A star marks what is adsorbed. Energies are electronic, with no zero-point energy unless they say so. PET-MAD ran with D3 dispersion. The slab is Ru100, with its lowest 50 atoms held, in a cell of 1.59 nm² by 25 Å, with a dipole correction. Its k-mesh is 2×2 shifted for structures and 3×3 shifted for energies, which are extrapolated from a Gaussian smearing of 0.2 eV. Each energy had a search for lower electronic states. rev-vdW-DF2's also tested for a magnet, and the other methods have spin only where it found one. In a bond or a structure the slab's atoms are marked (s) and the layer's (l), and z is from the slab's highest atom under the layer alone. Atoms count as bonded within 1.22 times the sum of their covalent radii plus 0.1 Å, and hollows of different stacking aren't told apart. Wavenumbers are with the slab held still, so by the reduced mass the stretch of a bond to one of its atoms is too low, by up to about half where that atom is much the lighter. The layer is held still too, so the stretch of a heavy atom's bond to one of its light atoms can be several times too low. The layer's copies are spectators, and whatever the equation names is added to them. Every structure has that same count, which stay whole on the slab but are arranged anew, and its energy is taken against the layer alone, as its own search arranged it, which needn't be the lowest way. What is added can squeeze the spectators into the rest of a small cell, which can cost more than on a wide face at this coverage. Only a metal atom that is added, bare or in a complex, may bond to spectators, and not if one of its ligands is their like. Any other bond to one counts as another species, and so as another step. Whether such a layer would form, or last at a process's temperature, isn't tested here. Each reactant and product is at its lowest found, in a cell of its own with the whole layer.", "the_layer_alone_in_rev-vdW-DF2": {"copies_by_their_bonds": {"C to 1 Ru (×3); C to 3 Ru (×2); H to 1 Ru": 2}}, "search": "The learned potential PET-MAD began 18 scans and 40 guesses with the bonds half made, tried tops in 112 further arrangements of the spectators, and refined the lowest. DFT tried 3 of its lowest paths, and a lower one may exist. Moves between sites, of the spectators too, are taken to be faster than the step.", "known_errors": ["Against 15 barriers of small molecules on Ru, Rh, Ir and NiAl, derived from measurements (three are those of functionals that match molecular beams, one of them RPBE), the mean absolute error was 0.41 eV (46% of the mean size) in rev-vdW-DF2, 0.50 (55%) in r²SCAN+rVV10, 0.35 (39%) in optB88-vdW and 0.16 (18%) in RPBE. On average rev-vdW-DF2 put the 7 from the gas 0.56 eV (77%) too low, the 5 splittings on the surface 0.29 eV (31%) too low and the 3 recombinations 0.28 eV (22%) too high. In rev-vdW-DF2, 29 differences between them of over 0.2 eV (0.87 on average) were 58% off, and 86% had the right sign. So rev-vdW-DF2 missed our pass mark (0.2 eV and 25%, with differences under 50% off and 85% right in sign). RPBE met it. Trends between faces are barely tested. No measured case had a halogen, a precursor or a large ligand, or was on Mo or a silicide.", "That check is of clean faces. Among spectators only two values were checked, water's binding among O on Ru and CO's barrier to burning among O on Rh (with 0.44 of a layer, against the measured 0.5), and the mean absolute error was 0.18 eV (20% of the mean size) in rev-vdW-DF2, 0.33 (37%) in r²SCAN+rVV10, 0.18 (21%) in optB88-vdW and 0.27 (30%) in RPBE. These are too few for a pass.", "A lower arrangement may exist. A fragment that is no step's reactant has seldom had such a start.", "Of 161 random states and tops on covered faces, a search twice as long from another seed found one lower by over 0.1 eV for 29 (18%), by 1.12 eV at most, and only a higher one for 25. It found one for 1 of the 2 that had none.", "In 14 random cases with no spin in the narrower cells, VASP's r²SCAN+rVV10 gave the saddles' heights over their two ends within 0.008 eV of this program's on average (1.0% of their mean size), and 0.04 eV at worst."], "outcome": "The top is a saddle that was converged on DFT's forces, with a negative curvature along its mode. DFT relaxations from its two sides gave the structures before and after it. Those could stop at 0.05 eV/Å, so either may be a shelf and no true minimum.", "top_above_the_reactants_eV": {"covered": {"rev-vdW-DF2": 0.68, "r²SCAN+rVV10": 0.69, "optB88-vdW": 0.78, "RPBE": 0.87, "range": "0.19 eV, 25% of their mean size (0.10 eV without RPBE)"}, "clean": {"rev-vdW-DF2": 0.63, "r²SCAN+rVV10": 0.63, "optB88-vdW": 0.75, "RPBE": 0.83}}, "top_above_the_free_molecule_eV": {"covered": {"rev-vdW-DF2": -0.02, "r²SCAN+rVV10": -0.17, "optB88-vdW": 0.03, "RPBE": 1.02, "range": "1.19 eV, 384% of their mean size (0.20 eV without RPBE)", "signs": "differ, but only by RPBE's"}, "clean": {"rev-vdW-DF2": -0.2, "r²SCAN+rVV10": -0.39, "optB88-vdW": -0.12, "RPBE": 0.8}}, "top_above_the_products_eV": {"covered": {"rev-vdW-DF2": 0.85, "r²SCAN+rVV10": 0.97, "optB88-vdW": 0.8, "RPBE": 0.71, "range": "0.26 eV, 31% of their mean size (0.17 eV without RPBE)"}, "clean": {"rev-vdW-DF2": 0.86, "r²SCAN+rVV10": 0.94, "optB88-vdW": 0.82, "RPBE": 0.73}}, "reaction_energy_eV": {"covered": {"rev-vdW-DF2": -0.18, "r²SCAN+rVV10": -0.28, "optB88-vdW": -0.02, "RPBE": 0.16, "range": "0.44 eV, 275% of their mean size (0.26 eV without RPBE)", "signs": "differ, but only by RPBE's"}, "clean": {"rev-vdW-DF2": -0.22, "r²SCAN+rVV10": -0.31, "optB88-vdW": -0.07, "RPBE": 0.09}}, "rise_of_the_top_from_the_clean_face_eV": {"rev-vdW-DF2": 0.18, "r²SCAN+rVV10": 0.21, "optB88-vdW": 0.16, "RPBE": 0.22, "range": "0.06 eV, 31% of their mean size (0.05 eV without RPBE)", "signs": "agree"}, "rates": {"about": "By transition-state theory, at kT/h over the highest in free energy of the top and the two sides, with no tunnelling, diffusion or count of equivalent paths. Where two fragments meet, a constant is per site, and is to be multiplied by both coverages. The adsorbate's atoms vibrate harmonically on a rigid slab, with imaginary modes and those under 50 cm⁻¹ raised to that, which understates the entropy of what is loosely bound. They leave out the layer's own vibrations and the entropy of its arrangements.", "°C": [200, 300, 400], "forward": {"rev-vdW-DF2_zero_point_change_to_the_top_eV": -0.16, "rev-vdW-DF2_prefactor_over_the_top_at_300_°C_per_s": "1.4e+12", "log10_rate_constant_per_s": {"rev-vdW-DF2": [6.6, 7.6, 8.3], "r²SCAN+rVV10": [6.5, 7.5, 8.3], "optB88-vdW": [5.5, 6.7, 7.5], "RPBE": [4.6, 6.0, 6.9], "range": [2.0, 1.6, 1.4], "range_without_RPBE": [1.1, 0.9, 0.8]}}, "backward": {"rev-vdW-DF2_zero_point_change_to_the_top_eV": 0.01, "rev-vdW-DF2_prefactor_over_the_top_at_300_°C_per_s": "2.3e+13", "log10_rate_constant_per_s": {"rev-vdW-DF2": [4.1, 5.7, 6.9], "r²SCAN+rVV10": [2.9, 4.7, 6.1], "optB88-vdW": [4.6, 6.2, 7.3], "RPBE": [5.6, 7.0, 8.0], "range": [2.7, 2.3, 1.9], "range_without_RPBE": [1.7, 1.5, 1.2]}}, "from_the_gas": {"about": "Of an ideal gas that is trapped at every collision, and then either leaves or takes this step, on 15 sites a nm². It assumes a free way to where the path begins, which may be a ready hole in the layer, so the real chance may be orders of magnitude lower.", "collisions_per_site_and_s_at_10_Pa": [12000.0, 11000.0, 10000.0], "log10_chance_per_collision_if_the_way_in_is_free": {"rev-vdW-DF2": [-2.9, -3.1, -3.1], "r²SCAN+rVV10": [-1.3, -1.7, -1.9], "optB88-vdW": [-3.4, -3.5, -3.5], "RPBE": [-13.9, -12.1, -10.8], "range": [12.6, 10.4, 8.9], "range_without_RPBE": [2.1, 1.8, 1.6]}}}, "in_rev-vdW-DF2": {"apart": {"CH3CH2OH*": "O to 1 Ru", "CH3CHOH*": "C to 2 Ru; H to 1 Ru; O to 1 Ru", "H*": "H to 3 Ru"}, "along_the_path": {"before": {"eV_against_the_top_on_the_structures_mesh": -0.63, "parting_C5–H7_Å": 1.11, "bonded": "O to 1 Ru"}, "top": {"eV_against_the_top_on_the_structures_mesh": 0.0, "parting_C5–H7_Å": 1.5, "bonded": "C to 1 Ru; H to 1 Ru; O to 1 Ru"}, "after": {"eV_against_the_top_on_the_structures_mesh": -0.8, "parting_C5–H7_Å": 2.7, "bonded": "C to 2 Ru; H to 1 Ru; H to 3 Ru; O to 1 Ru"}}, "at_the_top": {"bonds_to_the_slab_Å": {"C5–Ru(s)": [2.33], "H7–Ru(s)": [1.69], "O8–Ru(s)": [2.35]}, "own_bonds_Å": {"C1–H2": 1.1, "C1–H3": 1.1, "C1–H4": 1.1, "C1–C5": 1.52, "C5–H6": 1.1, "C5–O8": 1.45, "O8–H9": 0.99}, "bader_charge_e": -0.18, "bader_charges_e": {"C1": 0.03, "H2": 0.0, "H3": 0.01, "H4": 0.01, "C5": 0.29, "H6": 0.05, "H7": -0.05, "O8": -1.04, "H9": 0.53}, "work_function_eV": {"the_layer_alone": 3.85, "with_it": 3.63}, "wavenumbers_cm-1": "916i 66 93 128 207 231 256 373 456 525 615 796 911 1006 1039 1069 1224 1318 1345 1420 1432 1769 2919 2946 2987 3004 3318", "to_the_nearest_spectators_Å": ["H4–H(l) 2.75", "H9–H(l) 2.84"], "structure_Å": "C1 0.00 0.00 3.35; H2 0.89 0.65 3.33; H3 -0.55 0.18 4.29; H4 0.35 -1.04 3.35; C5 -0.90 0.23 2.16; H6 -1.77 -0.45 2.18; H7 0.26 0.36 1.23; O8 -1.46 1.57 2.15; H9 -0.71 2.21 2.13; Ru(s) -0.57 -0.35 -0.07; Ru(s) -1.92 1.99 -0.11; H(l) 0.79 -3.45 2.08; H(l) -0.53 5.05 2.11"}}, "notes": ["Some of the clean face's values are from a cell of another width.", "In RPBE the reactant lies above the free molecule at this structure, so barriers and rates from that state mean little there."], "doubts": ["The barrier to getting through the layer from the gas has no estimate here, and may be what limits this step."], "run_times": ["a search for a fragment's layers with the learned potential PET-MAD (244 atoms): 5,777 s on 16 vCPUs (AMD EPYC).", "anneals by molecular dynamics, and relaxations with a learned potential, and not DFT (136 atoms): 109 s on one shared H100.", "relaxations with a learned potential, and not DFT (136 atoms): 1 s on one shared H100.", "rev-vdW-DF2 relaxation of a slab in our DFT code, 4 runs (136 atoms): 282 to 364 s each on 16 vCPUs (AMD EPYC).", "rev-vdW-DF2 single point on a slab in our DFT code, with a search for lower electronic states, 4 runs (136 to 145 atoms): 92 to 2,684 s each on 16 vCPUs (AMD EPYC, Intel Xeon).", "a search for a fragment's poses with the learned potential PET-MAD (109 atoms): 677 s on 16 vCPUs (AMD EPYC).", "a search for a step's saddles with the learned potential PET-MAD, 2 runs (109 to 145 atoms): 2,238 to 2,414 s each on 16 vCPUs (Intel Xeon).", "a search for a fragment's poses among spectators with the learned potential PET-MAD (145 atoms): 802 s on 16 vCPUs (Intel Xeon).", "rev-vdW-DF2 search for a saddle and its ends in our DFT code, with the learned potential PET-MAD choosing the steps (145 atoms): 2,380 s on 16 vCPUs (Intel Xeon).", "r²SCAN+rVV10 single point on a slab in our DFT code, with a search for lower electronic states, 2 runs (136 to 145 atoms): 489 to 789 s each on 16 vCPUs (AMD EPYC, Intel Xeon).", "optB88-vdW single point on a slab in our DFT code, with a search for lower electronic states, 2 runs (136 to 145 atoms): 145 to 158 s each on 16 vCPUs (AMD EPYC).", "RPBE single point on a slab in our DFT code, with a search for lower electronic states, 2 runs (136 to 145 atoms): 117 to 207 s each on 16 vCPUs (AMD EPYC, Intel Xeon).", "rev-vdW-DF2 force constants of an adsorbate by finite differences in our DFT code, 2 runs (145 atoms): 1,274 to 2,268 s each on 16 vCPUs (Intel Xeon)."]}